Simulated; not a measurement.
{"formula": "ThOSe", "space_group": "P4/nmm", "property": "point defect", "of": {"defect": "Nb on Th's site"}, "method": {"name": "r²SCAN supercell at one k-point, searched from several starting structures in PBEsol, relaxed in VASP, given its energies by single points in our DFT code, corrected for its size, and set against HSE06's band edges", "program": "VASP 6.6.1 for the supercells' structures, with our DFT code for their energies, our DFT code for the band edges and the permittivity, and pydefect 0.10.1 for the correction", "known_error": "Twenty donors' levels were 0.15 eV from measured ones on average, but the seven deeper than 0.1 eV were 0.4 off and the worst 1.4; formation energies were 0.5 eV off for Schottky and Frenkel pairs, nearly all in halides, and a like calculation of neutral oxygen vacancies was 0.8 eV off. All those tests but the oxygen vacancies' had VASP's energies for the supercells, and not our DFT code's. The cells weren't relaxed again in our DFT code, which would usually change the energies only slightly. A capture's relaxation and emission peak are more sensitive to that."}, "notes": ["Charges from +1 to −3 were calculated, in a supercell of 48 atoms whose images lie 10.7 Å apart. There, at one mean-value k-point, away from Γ, VASP relaxed 20 defect structures with PBEsol, and then, with r²SCAN, the best at each charge that the defect held. A relaxation stops, often at its first step in the second functional, once it is predicted to gain under 4 meV more in the first or 8 meV in the second, and that gain is counted. One that runs out of steps may have up to 50 meV left. The size correction (after Kumagai and Oba) uses a static permittivity of 22 to 26 by axis.", "O₂ is taken as no richer than at 1000 K and 1 bar, and all else is at 0 K.", "The remaining notes are on the crystal's structure and ground state.", "The gap in r²SCAN is typically 20 to 30% too narrow, by our tests.", "With spin–orbit coupling a gap in r²SCAN is usually too narrow, so it needn't be nearer the real one than the gap without."], "caution": "Some of these results are doubtful; see the notes after them.", "values": {"host_band_gap_eV": 1.61, "stable_charges": [1, 0, -1], "transition_levels": [{"charges": "+1/0", "above_valence_band_eV": 0.5, "below_conduction_band_eV": 1.11}, {"charges": "0/-1", "above_valence_band_eV": 1.33, "below_conduction_band_eV": 0.28}], "formation_energy_with_fermi_level_at_valence_band_top_eV": {"+1": 1.74, "0": 2.24, "-1": 3.57, "-2": 5.77}, "formation_energy_with_fermi_level_in_mid_gap_eV": 2.24, "growth_for_these_energies": {"favours_the_defect": "most", "chemical_potentials_from_elements_at_0_K_eV": {"Nb": -1.48, "Th": -5.23}, "in_equilibrium_with": ["solid ThO₂ from the Materials Project", "solid NbSe₂ from the Materials Project"]}, "unpaired_electrons": {"+1": 0, "0": 1, "-1": 2}, "capture_of_a_carrier": {"charge_before": 1, "captures": "electron", "zero_phonon_line_eV": 1.11, "relaxation_energy_eV": 0.74, "mean_phonon_energy_meV": 24, "huang_rhys_factor": 30.6, "classical_barrier_to_nonradiative_capture_eV": 0.05, "emission_peak_if_radiative_eV": null, "emission_width_at_300_K_eV": null}}, "structure": {"origin_choice": 2, "cell": {"a": 4.038, "c": 7.071}, "sites": [["Th", "2c", 0.25, 0.25, 0.1876], ["O", "2a", 0.75, 0.25, 0], ["Se", "2c", 0.25, 0.25, 0.6384]], "relaxed_in": "r²SCAN", "starting_structure": "a measured one from the Crystallography Open Database"}, "ground_state": {"method": "r²SCAN", "program": "our DFT code", "energy_above_hull_meV_per_atom": 0, "magnetic_order": "none"}, "notes_on_the_results": {"notes": ["Aligned by the mean electrostatic potential, HSE06's valence-band top lies 0.28 eV below r²SCAN's, and its conduction-band bottom 0.09 eV above r²SCAN's, whose gap is 1.24 eV with the supercell's settings. These values leave out spin–orbit coupling, which narrows the ground state's gap by 0.20 eV. Unless it is said below, a deep level stays put while those edges move, so its depth changes by that edge's shift.", "The formation energies and levels are from single points in our DFT code with r²SCAN, at the same k-point, on the structures that VASP relaxed: the perfect cell's and the defect's at charges of +1, 0, −1, −2 and −3. The elements' energies are our DFT code's too, as the chemical potentials are. The structures, the spins, the orbitals that decide which states count and the relaxation that follows a capture are VASP's. So are r²SCAN's own gap and band edges above.", "At a charge of +1, it has 4 O at 2.29 to 2.32 Å and 5 Se at 2.89 to 3.02 Å, where Th had 4 O at 2.42 Å and 5 Se at 3.11 to 3.19 Å. At a charge of 0, with one unpaired electron and 88% of the atoms' spin on one Nb, it has 4 O at 2.21 Å and 4 Se at 3.01 Å, where Th had 4 O at 2.42 Å and 5 Se at 3.11 to 3.19 Å (of which 1 Se is now 3.62 Å away), and lies 0.3 Å off the site. At a charge of −1, with two unpaired electrons and 89% of the atoms' spin on one Nb, it has 2 O at 2.27 Å and 4 Se at 2.61 to 2.89 Å, where Th had 4 O at 2.42 Å and 5 Se at 3.11 to 3.19 Å (of which 2 O are now 3.12 Å away and 1 Se is now 3.52 Å away), and lies 0.6 Å off the site.", "At a charge of +1 the defect can capture an electron from the conduction-band bottom, which frees 1.11 eV. The atoms then move, by 4.5 amu^½ Å in mass-weighted distance, and give 0.74 eV to phonons, so the emission peaks at 0.37 eV. Of that relaxation, 0.16 eV is the correction for the cell's size, mostly for the ions' polarisation beyond it. The motion and its forces are only those within the cell. By the forces that set off that motion, the phonons' mean energy is 24 meV, and so the Huang–Rhys factor is 31. That makes the band 0.32 eV wide at half its height in the cold, and 0.48 eV at 300 K. The two states' parabolas cross 0.05 eV up, which is the classical barrier to capture without light. Any error in HSE06's gap passes into these energies. Stiff modes rule the phonons' mean energy, so the Huang–Rhys factor is a lower bound. This isn't the light of a transition within Nb's own d or f shells, which wasn't calculated. By these energies so much of what the capture frees goes to phonons that it would hardly give light, so its peak and width are only for information. In our tests in GaN, this method's emission peaks were 0.15 to 0.9 eV too low.", "Where Nb has a partly filled d or f shell, its levels are less sure, since r²SCAN misplaces such a shell. Much of the conduction-band bottom lies on Th, whose 5f levels r²SCAN misplaces, so the defect's levels are less sure than usual.", "With the Fermi level at the valence-band top, the formation energy is 8.69 eV at a charge of −3. By these runs that charge is never stable, and in a larger cell the defect may not keep it.", "At a charge of −2, where it isn't stable, the last carriers may be the band's own, which only so small a cell holds near the defect. Each charge's spin was chosen at a k-point that splits degenerate levels, and in PBEsol unless another came close there, so a higher one may be the true one. Only the nearest neighbours are listed, so longer bonds may be left out."]}, "run_times": {"this_property": ["Our DFT code, r²SCAN single point (6 atoms, 72 k-points): 6 s on 4 vCPUs (AMD EPYC).", "Our DFT code, HSE06 single point (6 atoms, 128 k-points): 35 s on 16 vCPUs (AMD EPYC).", "Our DFT code, r²SCAN single point with band energies (6 atoms, 144 k-points, bands at 4 k-points): 7 s on 4 vCPUs (AMD EPYC).", "Our DFT code, r²SCAN DFPT Γ-point phonons, permittivity and Born charges with their ground state (6 atoms, 192 k-points, further k-points of its own for the field's response): 34 s on 16 vCPUs (AMD EPYC).", "pydefect, finite-size charge corrections, 22 runs: 2 to 3 s each on 4 vCPUs, summing to 49 s.", "Our DFT code, r²SCAN single point, 6 runs (48 atoms, 1 k-point): from 38 s (charged cell) to 74 s (spin-polarised) on 4 vCPUs (Intel Xeon), summing to 5.7 min.", "Its runs, timed or not, include those on the perfect crystal, and any on an element, but not those behind its hull of competing phases."]}}